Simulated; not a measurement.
{"formula": "IrGe", "space_group": "P6_3/mmc", "property": "orbital make-up of the electronic states", "method": {"name": "r²SCAN, with Löwdin's projections of the states", "program": "our DFT code", "known_error": "In our tests on 61 crystals, our DFT code and VASP agreed within 0.05 eV on a centre and 1 point on a share nine times in ten, but another choice of orbitals often changes a share by 10 to 60% of itself, and typically moves a centre by 0.1 eV, or by 0.3 for an early metal's d and 0.7 for a metal's p."}, "notes": ["Our DFT code projects the states on free atoms' orbitals, made orthogonal by Löwdin's method, and our own script averages over energy, so counts and shares are approximate.", "A shell's centre is the mean energy of the middle 80% of its filled states, over all its element's atoms, and its marks are the means around their 10% and 90% points. Its count includes its share of the bonds, so a formally empty shell has one too.", "Energies are from the Fermi level, and states are counted down to −12 eV, or −17 for Ge 4s and Ge 4p. A shell may have gaps between its marks, so its centre is a mean and needn't be a level. Weight in a distant band can pull a mark far out, and the centre too.", "Densities of states are of both spins, and are converged to about 5%, except beside narrow peaks and in dips. Those at the Fermi level are averaged over about 0.1 eV, so beside a steep edge they take in its tail.", "The rest of the states lies in shells that aren't named, such as most elements' outer s, or in no orbital, as between the atoms. Most metals' empty p shells aren't projected on, so their neighbours' counts and shares take in part of that weight.", "These states are calculated without spin–orbit coupling, which would split Ir 5d."], "values": {"filled_shells": {"Ir 5d": {"electrons_per_atom": 8.1, "centre_eV": -3.06, "lower_mark_eV": -6.0, "upper_mark_eV": -1.0}, "Ge 4s": {"electrons_per_atom": 1.4, "centre_eV": -9.49, "lower_mark_eV": -11.2, "upper_mark_eV": -4.7}, "Ge 4p": {"electrons_per_atom": 2.6, "centre_eV": -4.35, "lower_mark_eV": -7.3, "upper_mark_eV": -1.7}}, "states_at_the_fermi_level_per_eV_per_atom": 0.34, "mean_states_per_eV_per_atom_in_ranges_from_the_fermi_level": {"−1.5 to 0 eV": 0.67, "−0.3 to 0 eV": 0.35, "0 to 0.3 eV": 0.34, "0 to 1.5 eV": 0.36}, "shares_at_the_fermi_level_percent": {"Ir 5d": 55, "Ge 4p": 31, "Ge 4s": 7, "the rest": 7}, "states_at_the_fermi_level_per_eV_per_atom_of_its_element": {"Ir 5d": 0.37, "Ge 4s": 0.05, "Ge 4p": 0.21}}, "structure": {"cell": {"a": 3.687, "c": 5.492}, "sites": [["Ir", "2a", 0, 0, 0], ["Ge", "2c", "1/3", "2/3", 0.25]], "relaxed_in": "r²SCAN", "starting_structure": "a calculated one from the Alexandria database"}, "ground_state": {"method": "r²SCAN", "program": "our DFT code", "energy_above_hull_meV_per_atom": 59, "magnetic_order": "none"}, "notes_on_the_results": {"notes": ["Within 1.5 eV of the Fermi level the density of states, per eV and atom and averaged over about 0.1 eV, is highest (1.11) at −1.15 eV. Within 1.5 eV of the Fermi level it is lowest (0.31) at +0.35 eV.", "The remaining notes are on the crystal's structure and ground state.", "The crystal lies 59 meV per atom above another structure of this formula, a measured one (COD 9008933) in space group Pnma."]}, "run_times": {"this_property": ["Our DFT code, r²SCAN single point with density of states (4 atoms, 847 k-points, 5,292-point k-mesh for the density of states): 18 s on 4 vCPUs (AMD EPYC)."]}}